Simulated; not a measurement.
{"formula": "Mg2GaSbN4", "space_group": "Pmn2_1", "property": "point defect", "of": {"defect": "W on Sb's site"}, "method": {"name": "r²SCAN supercell at one k-point, searched from several starting structures in PBEsol, relaxed in VASP, given its energies by single points in our DFT code, corrected for its size, and set against HSE06's band edges", "program": "VASP 6.6.1 for the supercells' structures, with our DFT code for their energies, our DFT code for the band edges and the permittivity, and pydefect 0.10.1 for the correction", "known_error": "Twenty donors' levels were 0.15 eV from measured ones on average, but the seven deeper than 0.1 eV were 0.4 off and the worst 1.4; formation energies were 0.5 eV off for Schottky and Frenkel pairs, nearly all in halides, and a like calculation of neutral oxygen vacancies was 0.8 eV off. All those tests but the oxygen vacancies' had VASP's energies for the supercells, and not our DFT code's. The cells weren't relaxed again in our DFT code, which would usually change the energies only slightly."}, "notes": ["Charges from +1 to −1 were calculated, in a supercell of 64 atoms whose images lie 10.3 Å apart. There, at one mean-value k-point, away from Γ, VASP relaxed ten defect structures with PBEsol, and then, with r²SCAN, the best at each charge that the defect held. A relaxation stops, often at its first step in the second functional, once it is predicted to gain under 4 meV more in the first or 8 meV in the second, and that gain is counted. One that runs out of steps may have up to 50 meV left. The size correction (after Kumagai and Oba) uses a static permittivity of 7.9 to 9.8 by axis.", "Spin–orbit coupling is left out, though it is strong in the 5d shell of W, so any level or spin that involves that shell is less sure.", "The remaining notes are on the crystal's structure and ground state.", "The gap in r²SCAN is typically 20 to 30% too narrow, by our tests."], "caution": "Some of these results are doubtful; see the notes after them.", "structure": {"cell": {"a": 6.55, "b": 5.872, "c": 5.34}, "sites": [["Mg", "4b", 0.2497, 0.1658, 0], ["Ga", "2a", 0, 0.3377, 0.4949], ["Sb", "2a", 0, 0.6579, 0.9945], ["N", "2a", 0, 0.3436, 0.1298], ["N", "2a", 0, 0.6499, 0.6212], ["N", "4b", 0.2482, 0.1757, 0.6063]], "relaxed_in": "r²SCAN", "starting_structure": "a calculated one from the Alexandria database"}, "values": {"host_band_gap_eV": 2.64, "stable_charges": [1, 0], "further_charges_may_be_stable": true, "transition_levels": [{"charges": "+1/0", "above_valence_band_eV": 2.61, "below_conduction_band_eV": 0.03, "kind": "shallow donor"}], "formation_energy_with_fermi_level_at_valence_band_top_eV": {"+1": -0.87, "0": 1.73}, "formation_energy_with_fermi_level_in_mid_gap_eV": 0.45, "growth_for_these_energies": {"chemical_potentials_from_elements_at_0_K_eV": {"W": -3.86, "Sb": 0.0}, "in_equilibrium_with": ["elemental Sb", "solid Mg₂SbN₃ from the Materials Project", "solid Mg₃N₂ from the Materials Project", "solid Mg₃WN₄ from OQMD"]}}, "ground_state": {"method": "r²SCAN", "program": "our DFT code", "energy_above_hull_meV_per_atom": null, "magnetic_order": "none"}, "notes_on_the_results": {"notes": ["Aligned by the mean electrostatic potential, HSE06's valence-band top lies 0.58 eV below r²SCAN's, and its conduction-band bottom 0.20 eV above r²SCAN's, whose gap is 1.86 eV with the supercell's settings. These values leave out spin–orbit coupling, which hardly changes the ground state's gap. Unless it is said below, a deep level stays put while those edges move, so its depth changes by that edge's shift.", "The formation energies and levels are from single points in our DFT code with r²SCAN, at the same k-point, on the structures that VASP relaxed: the perfect cell's and the defect's at a charge of +1. The elements' energies are our DFT code's too, as the chemical potentials are. The structures, the spins, the orbitals that decide which states count and the band masses are VASP's. So are r²SCAN's own gap and band edges above.", "The level (+1/0) is shallow: no deeper state of its electron was found by a search that began in PBEsol, and a hydrogen-like model with a calculated band mass of 0.2 free-electron masses binds it by roughly 0.034 eV.", "At a charge of +1, it has 4 N at 1.87 to 1.89 Å, where Sb had 4 N at 1.98 to 2.01 Å.", "By these energies the crystal can't form from N₂ at 1000 K and 1 bar (−1.03 eV for N), so the growth that needs the least of that gas is taken, whether or not it is the best.", "Where W has a partly filled d or f shell, its levels are less sure, since r²SCAN misplaces such a shell. At a charge of −1 the extra electrons spread widely from each of the search's usual starting structures that settled in PBEsol, whose conduction band lies too low. So four distorted starting structures were relaxed again at a k-point where that band lies 0.68 eV higher. None gave a settled structure with those electrons localised in the gap. A DX centre isn't ruled out.", "With the Fermi level less than 0.87 eV above the valence-band top its energy is below zero, so it would form until it had pushed the Fermi level back.", "Only the nearest neighbours are listed, so longer bonds may be left out. HSE06 often makes so wide a gap too narrow, by a few tenths of an eV or, in the widest, by over 2 eV, so levels may lie further from one edge or both than is given, and one just inside the true gap may be missed. The edges' error also passes into the formation energies of charged states, and of those with a shallow or localised carrier."]}, "run_times": {"this_property": ["Our DFT code, r²SCAN single point (16 atoms, 48 k-points): 5 s on 4 vCPUs (AMD EPYC 9R45).", "Our DFT code, HSE06 single point with band energies (16 atoms, 54 k-points, bands at 2 k-points): 60 s on 16 vCPUs (AMD EPYC).", "Our DFT code, r²SCAN single point with band energies (16 atoms, 108 k-points, bands at 4 k-points): 16 s on 4 vCPUs (AMD EPYC).", "Our DFT code, r²SCAN DFPT Γ-point phonons, permittivity and Born charges with their ground state (16 atoms, 72 k-points, 336-point k-mesh for the density and further k-points of its own for the field's response): 1.8 min on 16 vCPUs (AMD EPYC).", "pydefect, finite-size charge corrections, 12 runs: 2 to 3 s each on 4 vCPUs (Intel Xeon), summing to 25 s.", "Our DFT code, r²SCAN single point, 2 runs (64 atoms, 1 k-point): 16 s (charged cell) and 40 s on 4 vCPUs (Intel Xeon).", "Its runs, timed or not, include those on the perfect crystal, and any on an element, but not those behind its hull of competing phases."]}}